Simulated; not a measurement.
{"formula": "Ba3Ge2Te6", "space_group": "I4/mmm", "property": "orbital make-up of the electronic states", "method": {"name": "r²SCAN+rVV10, with Löwdin's projections of the states", "program": "our DFT code", "known_error": "In our tests on 61 crystals, our DFT code and VASP agreed within 0.05 eV on a centre and 1 point on a share nine times in ten, but another choice of orbitals often changes a share by 10 to 60% of itself, and typically moves a centre by 0.1 eV, or by 0.3 for an early metal's d and 0.7 for a metal's p."}, "notes": ["Our DFT code projects the states on free atoms' orbitals, made orthogonal by Löwdin's method, and our own script averages over energy, so counts and shares are approximate.", "A shell's centre is the mean energy of the middle 80% of its filled states, over all its element's atoms, and its marks are the means around their 10% and 90% points. Its count includes its share of the bonds, so a formally empty shell has one too.", "Energies are from the Fermi level, and states are counted down to −17 eV. A shell may have gaps between its marks, so its centre is a mean and needn't be a level. Weight in a distant band can pull a mark far out, and the centre too.", "Densities of states are of both spins, and are converged to about 5%, except beside narrow peaks and in dips. Those at the Fermi level are averaged over about 0.1 eV, so beside a steep edge they take in its tail.", "The rest of the states lies in shells that aren't named, such as most elements' outer s, or in no orbital, as between the atoms. Most metals' empty p shells aren't projected on, so their neighbours' counts and shares take in part of that weight.", "The empty d shell of Ba is projected on for the shares, and not for the counts.", "The d shell of Ba is wide enough to take in part of the neighbours' states, so its weight at the Fermi level can be too high.", "These states are calculated without spin–orbit coupling, which would split Ba 5p and Te 5p."], "values": {"filled_shells": {"Ba 5p": {"electrons_per_atom": 6.0, "centre_eV": -13.69, "lower_mark_eV": -13.9, "upper_mark_eV": -13.1}, "Ge 4s": {"electrons_per_atom": 1.6, "centre_eV": -8.51, "lower_mark_eV": -12.1, "upper_mark_eV": -2.4}, "Ge 4p": {"electrons_per_atom": 2.4, "centre_eV": null, "lower_mark_eV": null, "upper_mark_eV": -1.5}, "Te 5s": {"electrons_per_atom": 1.8, "centre_eV": -10.72, "lower_mark_eV": -12.2, "upper_mark_eV": -7.1}, "Te 5p": {"electrons_per_atom": 4.8, "centre_eV": -2.12, "lower_mark_eV": -4.8, "upper_mark_eV": -0.8}}, "states_at_the_fermi_level_per_eV_per_atom": 0.22, "mean_states_per_eV_per_atom_in_ranges_from_the_fermi_level": {"−1.5 to 0 eV": 0.68, "−0.3 to 0 eV": 0.28, "0 to 0.3 eV": 0.19, "0 to 1.5 eV": 0.13}, "shares_at_the_fermi_level_percent": {"Te 5p": 68, "Ge 4s": 9, "Ge 4p": 9, "Ba 5d": 8, "Te 5s": 1, "the rest": 4}, "states_at_the_fermi_level_per_eV_per_atom_of_its_element": {"Ba 5d": 0.064, "Ge 4s": 0.11, "Ge 4p": 0.11, "Te 5s": 0.004, "Te 5p": 0.27}}, "structure": {"cell": {"a": 5.436, "c": 27.625}, "sites": [["Ba", "2a", 0, 0, 0], ["Ba", "4e", 0, 0, 0.1722], ["Ge", "4e", 0, 0, 0.3929], ["Te", "4e", 0, 0, 0.2985], ["Te", "8g", 0, 0.5, 0.0836]], "relaxed_in": "r²SCAN+rVV10", "starting_structure": "a calculated one from the Alexandria database"}, "ground_state": {"method": "r²SCAN+rVV10", "program": "our DFT code", "energy_above_hull_meV_per_atom": 125, "magnetic_order": "none"}, "notes_on_the_results": {"notes": ["Part of Ge 4p lies far down, among the s bands, which pull its lower mark down to −10.9 eV, and can pull its centre too, which comes out at −4.68 eV, so neither is given as a value.", "Within 1.5 eV of the Fermi level the density of states, per eV and atom and averaged over about 0.1 eV, is highest (1.26) at the lower end of that range. Within 1.5 eV of the Fermi level it is lowest (0.019) at +1.20 eV."]}, "run_times": {"this_property": ["Our DFT code, r²SCAN+rVV10 single point with density of states, 2 runs (11 atoms, 7×7×7 k-mesh, 12×12×12 k-mesh for the density of states): 39 to 40 s each on 16 vCPUs (AMD EPYC).", "Of these, the runs added for the analysis of the shells (methods run: r²SCAN+rVV10) used 10 vCPU-minutes.", "Of these, the runs added for the analysis of the Fermi level (methods run: r²SCAN+rVV10) used 11 vCPU-minutes.", "A calculation may also rest on runs that weren't added for it."]}}